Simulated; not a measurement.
{"formula": "Nb14MoGa", "space_group": "P4/mmm", "property": "orbital make-up of the electronic states", "method": {"name": "r²SCAN, with Löwdin's projections of the states", "program": "our DFT code", "known_error": "In our tests on 61 crystals, our DFT code and VASP agreed within 0.05 eV on a centre and 1 point on a share nine times in ten, but another choice of orbitals often changes a share by 10 to 60% of itself, and typically moves a centre by 0.1 eV, or by 0.3 for an early metal's d and 0.7 for a metal's p."}, "notes": ["Our DFT code projects the states on free atoms' orbitals, made orthogonal by Löwdin's method, and our own script averages over energy, so counts and shares are approximate.", "A shell's centre is the mean energy of the middle 80% of its filled states, over all its element's atoms, and its marks are the means around their 10% and 90% points. Its count includes its share of the bonds, so a formally empty shell has one too.", "Energies are from the Fermi level, and states are counted down to −17 eV. A shell may have gaps between its marks, so its centre is a mean and needn't be a level. Weight in a distant band can pull a mark far out, and the centre too.", "Densities of states are of both spins, and are converged to about 5%, except beside narrow peaks and in dips. Those at the Fermi level are averaged over about 0.1 eV, so beside a steep edge they take in its tail.", "The rest of the states lies in shells that aren't named, such as most elements' outer s, or in no orbital, as between the atoms. Most metals' empty p shells aren't projected on, so their neighbours' counts and shares take in part of that weight."], "values": {"filled_shells": {"Nb 4d": {"electrons_per_atom": 4.2, "centre_eV": -1.78, "lower_mark_eV": -3.5, "upper_mark_eV": -0.4}, "Mo 4d": {"electrons_per_atom": 5.2, "centre_eV": -2.01, "lower_mark_eV": -3.5, "upper_mark_eV": -0.6}, "Ga 4s": {"electrons_per_atom": 1.1, "centre_eV": -7.12, "lower_mark_eV": -7.6, "upper_mark_eV": -3.8}, "Ga 4p": {"electrons_per_atom": 2.3, "centre_eV": -2.73, "lower_mark_eV": -4.4, "upper_mark_eV": -0.8}}, "states_at_the_fermi_level_per_eV_per_atom": 1.15, "mean_states_per_eV_per_atom_in_ranges_from_the_fermi_level": {"−1.5 to 0 eV": 1.28, "−0.3 to 0 eV": 1.26, "0 to 0.3 eV": 0.94, "0 to 1.5 eV": 0.66}, "shares_at_the_fermi_level_percent": {"Nb 4d": 81, "Mo 4d": 4, "Ga 4p": 2, "Ga 4s": 1, "the rest": 13}, "states_at_the_fermi_level_per_eV_per_atom_of_its_element": {"Nb 4d": 1.06, "Mo 4d": 0.75, "Ga 4s": 0.11, "Ga 4p": 0.31}}, "structure": {"cell": {"a": 6.559, "c": 6.581}, "sites": [["Nb", "1a", 0, 0, 0], ["Nb", "1c", 0.5, 0.5, 0], ["Nb", "2e", 0, 0.5, 0.5], ["Nb", "2f", 0, 0.5, 0], ["Nb", "8r", 0.2461, 0.2461, 0.2521], ["Mo", "1b", 0, 0, 0.5], ["Ga", "1d", 0.5, 0.5, 0.5]], "relaxed_in": "r²SCAN", "starting_structure": "a calculated one from the Alexandria database"}, "ground_state": {"method": "r²SCAN", "program": "our DFT code", "energy_above_hull_meV_per_atom": 39, "magnetic_order": "none"}, "notes_on_the_results": {"notes": ["Within 1.5 eV of the Fermi level the density of states, per eV and atom and averaged over about 0.1 eV, is highest (1.55) at −1.40 eV. Within 1.5 eV of the Fermi level it is lowest (0.44) at +1.20 eV."]}, "run_times": {"this_property": ["Our DFT code, r²SCAN single point with density of states (16 atoms, 6×6×6 k-mesh, 10×10×10 k-mesh for the density of states): 36 s on 16 vCPUs (AMD EPYC)."]}}